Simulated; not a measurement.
{"material": "amorphous SiO₂/largely crystalline HfO₂ with an oxide layer of 75% Ac and 25% Eu", "family": "dipole layers between amorphous silica and largely crystalline hafnia", "design": {"dopant": "Eu", "codopant": "Ac", "share": 75}, "added_cations_1e14_per_cm2": {"Ac": 5.44, "Eu": 1.81}, "method": "Learned potentials made this structure. NEP89 quenched the two films, and PET-MAD relaxed them, and then, with every mass set to 25 u, melted the middle of the stack at 5000 K, held it at 3200 K for 4.5 ps, cooled it to 1400 K in 9 ps and then to 100 K, and relaxed it. r²SCAN in VASP at 420 eV (PAW, Γ point, dipole correction) then relaxed it for up to 12 steps, towards 0.12 eV/Å. Atoms tagged 0 stayed where the potentials put them, and those tagged 2 moved as one body. A threshold shift is the vacuum step of a blank, which is the same stack with a layer of HfO₂, less this stack's. The learned potential is poor for open 4f shells, so it melted Y in place of Eu, and only the DFT relaxation tells the two apart. There Eu is trivalent, with its 4f electrons held in the core, so their levels are left out of the gap. Our DFT code has no PAW file of Eu, Gd or Yb with 4f in the core, so VASP calculated these cells. The undoped ones are our DFT code's.", "check_against_measurements": "This method missed its check: for six elements, differences between mean shifts were 0.32 V off, where 0.25 was allowed and predicting no change gives 0.44. That supports a large change's direction, and not its size. The other quantities are unchecked. No measured shift was compared for Ac. No measured shift was compared for Eu.", "limits": "There is no silicon channel, gate metal or fixed charge, and the layer was put at the interface by hand. The potentials have no explicit long-range electrostatics. PET-MAD's energies favour large dipoles more than r²SCAN's do, so it probably exaggerates differences between layers. The slab's free faces can set its gap. The melt's height is fixed by an assumed volume for each oxide, which the added thickness mostly repeats.", "note": "This is one small glass. Its step scatters from glass to glass by 0.6 to 1.2 V, depending on the layer, so only the mean of many is a prediction. A state's shares are of its weight inside VASP's PAW spheres, and another division would give other shares.", "zero_of_the_shifts": "The blank only adds HfO₂ to HfO₂, which should shift nothing, yet its vacuum step lies 0.26 ± 0.05 V from that of the stack with no layer, for an unknown cause. So the zero of these shifts is unsure by about that much, and those from the blank were mostly more negative than the measured ones.", "threshold_shift_of_all_cells_V": {"mean": -0.591, "standard_error": 0.068, "cells": 127, "mean_from_the_stack_with_no_layer": -0.326}, "r2SCAN": {"vacuum_step_hafnia_less_silica_eV": -0.539, "slab_gap_eV": 4.348, "highest_filled_state_shares": {"Si": 0.0, "O": 0.93, "Hf": 0.06, "Ac": 0.01, "Eu": 0.0}, "lowest_empty_state_shares": {"Si": 0.01, "O": 0.2, "Hf": 0.67, "Ac": 0.06, "Eu": 0.06}, "threshold_shift_V": -1.066, "largest_force_left_eV_per_angstrom": 0.231, "dopants": {"Ac": {"effective_coordination_number": 6.27, "oxygen_bond_angstrom": 2.587, "share_of_its_oxygens_on_Si": 0.36, "share_of_its_oxygens_on_Hf": 0.69}, "Eu": {"effective_coordination_number": 5.63, "oxygen_bond_angstrom": 2.346, "share_of_its_oxygens_on_Si": 0.85, "share_of_its_oxygens_on_Hf": 0.38}}, "Si_O_Si_bridges": 40, "oxygens_on_one_Si": 16, "O_O_bonds": 0}, "structure_from_the_learned_potentials": {"cell_angstrom": [10.5, 10.5, 30.0], "elements": "Si Si O O Si O O Si O Si Si Si O O O O Si Si O O O O Si O O O O O Si O Si O O O O O Si O Si O Si O O O O O O O O O Si O Si Si Si Si O Si O O O O O Si Si O O O O O O Si O Hf O Hf O O O O O O O O O Hf O Hf Hf O O O O O O Hf Hf O Hf Hf O O O O O O Hf Hf O Hf Hf Hf O O Hf O Hf O O Hf O Hf O O Hf Hf O Hf O O O O O O Hf O O O O Hf O Hf O O O O O Ac O Eu O O O Ac O Ac Ac O Ac O O Ac O Eu", "tags": "01100001000110100010110101011010010101101011100000010111000111101101010122212111112121121221121211112112222111212221222222221211222111221122111111111111111111111111", "positions_angstrom": [[4.136, 7.156, 6.446], [7.141, 0.348, 11.285], [7.277, 1.695, 10.362], [8.192, 3.64, 8.765], [0.783, 10.255, 6.098], [3.46, 0.611, 9.131], [5.888, 6.121, 8.665], [2.751, 6.648, 10.916], [10.328, 5.417, 8.043], [1.398, 2.364, 6.592], [1.23, 7.497, 6.018], [9.966, 2.299, 14.957], [10.224, 9.422, 11.982], [1.045, 3.868, 6.168], [2.528, 2.75, 10.093], [9.166, 0.664, 8.964], [3.33, 0.616, 7.523], [4.938, 7.411, 9.062], [4.15, 7.461, 10.479], [4.761, 0.127, 6.984], [3.598, 3.445, 13.64], [1.946, 1.463, 17.056], [5.347, 4.935, 7.643], [2.64, 0.701, 11.904], [4.253, 4.158, 8.552], [9.882, 0.73, 14.575], [7.31, 9.97, 7.199], [9.647, 7.67, 9.69], [9.184, 8.475, 11.096], [4.71, 5.647, 6.327], [8.232, 3.014, 10.263], [0.608, 2.029, 7.973], [0.932, 1.259, 5.463], [1.01, 0.652, 10.132], [3.703, 7.352, 8.005], [3.168, 5.09, 10.856], [5.804, 9.42, 7.268], [4.832, 3.198, 11.128], [10.087, 3.389, 17.988], [8.168, 1.87, 6.818], [10.435, 1.538, 9.324], [9.794, 10.191, 6.695], [7.972, 9.545, 10.75], [6.951, 0.972, 15.131], [2.592, 7.129, 12.44], [0.265, 6.257, 5.574], [1.03, 7.616, 7.647], [5.348, 8.243, 6.2], [2.071, 10.156, 7.117], [5.714, 8.797, 8.771], [7.937, 3.423, 7.191], [9.845, 2.497, 10.517], [8.584, 0.428, 7.442], [2.576, 1.15, 10.359], [3.75, 3.824, 10.076], [1.245, 5.312, 16.807], [6.418, 3.913, 7.014], [10.377, 4.962, 6.481], [2.784, 7.264, 5.59], [1.443, 6.666, 9.956], [8.639, 2.938, 14.16], [7.97, 4.127, 11.325], [9.971, 2.068, 18.89], [0.256, 6.779, 8.812], [4.918, 3.627, 12.71], [5.658, 0.005, 11.69], [2.973, 2.084, 6.894], [8.646, 7.423, 12.206], [0.846, 8.879, 5.247], [7.963, 0.847, 12.691], [8.918, 4.305, 6.236], [7.373, 1.867, 13.883], [3.644, 0.267, 24.689], [10.264, 7.265, 23.225], [6.13, 2.016, 22.925], [2.752, 2.414, 15.345], [6.128, 5.515, 22.932], [7.377, 4.113, 20.719], [10.393, 4.113, 21.065], [4.568, 5.158, 18.96], [2.362, 7.606, 20.3], [2.322, 2.593, 19.825], [0.878, 9.013, 22.933], [5.008, 0.208, 21.181], [0.876, 5.516, 22.938], [9.672, 9.077, 20.389], [7.163, 4.092, 16.893], [2.351, 2.016, 24.317], [8.271, 5.772, 16.981], [8.892, 3.764, 24.694], [8.853, 2.021, 22.729], [4.955, 7.184, 21.128], [8.945, 7.517, 18.055], [3.606, 2.022, 22.733], [6.655, 9.048, 16.75], [10.263, 3.765, 23.222], [5.771, 7.525, 15.634], [2.905, 0.097, 19.709], [0.276, 8.0, 17.404], [1.369, 1.074, 18.877], [6.128, 9.014, 22.93], [6.41, 6.555, 17.509], [4.721, 3.747, 21.15], [3.604, 9.013, 22.736], [3.642, 3.765, 24.691], [8.85, 5.514, 22.737], [2.35, 5.514, 24.322], [3.788, 8.886, 20.528], [1.782, 6.616, 17.607], [5.769, 5.434, 20.527], [2.35, 9.014, 24.32], [8.955, 5.379, 20.607], [8.892, 0.268, 24.684], [8.891, 7.265, 24.695], [7.599, 9.014, 24.318], [5.056, 5.576, 15.522], [10.267, 0.266, 23.217], [6.451, 3.764, 24.743], [3.601, 5.514, 22.735], [7.601, 2.016, 24.314], [3.641, 7.264, 24.69], [5.016, 0.266, 23.219], [6.453, 0.267, 24.743], [1.201, 3.764, 24.749], [4.09, 1.865, 20.462], [7.599, 5.514, 24.32], [5.034, 8.923, 18.91], [5.295, 4.533, 17.171], [1.204, 0.266, 24.743], [1.201, 7.267, 24.753], [6.451, 7.266, 24.746], [6.268, 8.426, 13.941], [7.347, 6.656, 20.007], [10.499, 8.69, 15.704], [5.013, 3.765, 23.218], [8.853, 9.011, 22.735], [3.902, 7.867, 15.027], [2.196, 4.72, 15.664], [0.879, 2.017, 22.93], [5.014, 7.263, 23.219], [7.918, 9.667, 19.7], [6.843, 8.234, 18.68], [10.046, 7.146, 21.002], [0.902, 2.604, 14.238], [7.801, 6.665, 15.248], [10.266, 5.821, 16.322], [10.136, 0.314, 21.081], [7.827, 1.699, 20.48], [9.825, 2.929, 16.441], [0.376, 0.878, 12.462], [1.057, 4.137, 17.961], [4.324, 2.922, 16.536], [6.202, 2.838, 13.337], [7.621, 5.492, 13.086], [0.359, 9.533, 18.756], [5.247, 0.636, 16.924], [2.203, 5.272, 20.423], [9.155, 4.601, 18.58], [8.574, 9.143, 14.431], [3.68, 0.739, 14.903], [5.542, 1.879, 19.061], [4.143, 9.482, 13.12], [5.23, 5.228, 12.811], [3.38, 5.838, 14.106]]}, "structure_after_r2SCAN": {"cell_angstrom": [10.5, 10.5, 30.0], "elements": "Si Si O O Si O O Si O Si Si Si O O O O Si Si O O O O Si O O O O O Si O Si O O O O O Si O Si O Si O O O O O O O O O Si O Si Si Si Si O Si O O O O O Si Si O O O O O O Si O Hf O Hf O O O O O O O O O Hf O Hf Hf O O O O O O Hf Hf O Hf Hf O O O O O O Hf Hf O Hf Hf Hf O O Hf O Hf O O Hf O Hf O O Hf Hf O Hf O O O O O O Hf O O O O Hf O Hf O O O O O Ac O Eu O O O Ac O Ac Ac O Ac O O Ac O Eu", "tags": "01100001000110100010110101011010010101101011100000010111000111101101010122212111112121121221121211112112222111212221222222221211222111221122111111111111111111111111", "positions_angstrom": [[4.136, 7.156, 6.446], [7.198, 0.323, 11.272], [7.285, 1.667, 10.329], [8.192, 3.64, 8.765], [0.783, 10.255, 6.098], [3.46, 0.611, 9.131], [5.888, 6.121, 8.665], [2.749, 6.606, 10.917], [10.328, 5.417, 8.043], [1.398, 2.364, 6.592], [1.23, 7.497, 6.018], [10.099, 2.17, 14.972], [10.26, 9.396, 11.864], [1.045, 3.868, 6.168], [2.492, 2.726, 10.08], [9.166, 0.664, 8.964], [3.33, 0.616, 7.523], [4.938, 7.411, 9.062], [4.142, 7.442, 10.471], [4.761, 0.127, 6.984], [3.7, 3.2, 13.587], [2.122, 1.322, 17.045], [5.347, 4.935, 7.643], [2.681, 0.626, 11.887], [4.253, 4.158, 8.552], [9.979, 0.599, 14.614], [7.31, 9.97, 7.199], [9.635, 7.683, 9.604], [9.196, 8.471, 11.021], [4.71, 5.647, 6.327], [8.244, 2.99, 10.258], [0.608, 2.029, 7.973], [0.932, 1.259, 5.463], [1.032, 0.612, 10.087], [3.703, 7.352, 8.005], [3.169, 5.053, 10.822], [5.804, 9.42, 7.268], [4.83, 3.06, 11.049], [10.374, 3.209, 17.98], [8.168, 1.87, 6.818], [10.452, 1.516, 9.323], [9.794, 10.191, 6.695], [7.975, 9.524, 10.659], [7.043, 0.804, 15.019], [2.613, 7.074, 12.446], [0.265, 6.257, 5.574], [1.03, 7.616, 7.647], [5.348, 8.243, 6.2], [2.071, 10.156, 7.117], [5.714, 8.797, 8.771], [7.937, 3.423, 7.191], [9.864, 2.482, 10.5], [8.584, 0.428, 7.442], [2.584, 1.122, 10.37], [3.741, 3.772, 10.064], [1.526, 5.111, 16.794], [6.418, 3.913, 7.014], [10.377, 4.962, 6.481], [2.784, 7.264, 5.59], [1.433, 6.653, 9.965], [8.778, 2.809, 14.168], [7.997, 4.1, 11.316], [10.252, 1.86, 18.832], [0.256, 6.779, 8.812], [4.986, 3.446, 12.642], [5.746, -0.025, 11.778], [2.973, 2.084, 6.894], [8.697, 7.416, 12.124], [0.846, 8.879, 5.247], [8.126, 0.829, 12.604], [8.918, 4.305, 6.236], [7.495, 1.78, 13.848], [4.029, 0.026, 24.509], [10.649, 7.023, 23.045], [6.515, 1.774, 22.745], [2.923, 2.189, 15.294], [6.513, 5.273, 22.752], [7.707, 3.901, 20.595], [10.722, 3.895, 20.904], [4.898, 4.892, 18.797], [2.683, 7.504, 20.182], [2.609, 2.34, 19.774], [1.264, 8.772, 22.753], [5.371, -0.002, 21.024], [1.262, 5.274, 22.758], [10.105, 8.826, 20.209], [7.435, 3.906, 16.735], [2.736, 1.774, 24.137], [8.551, 5.57, 16.847], [9.278, 3.522, 24.514], [9.238, 1.779, 22.55], [5.282, 6.938, 20.956], [9.252, 7.332, 17.891], [3.991, 1.781, 22.553], [6.985, 8.851, 16.607], [10.649, 3.524, 23.042], [5.955, 7.333, 15.614], [3.324, -0.108, 19.472], [0.571, 7.796, 17.177], [1.634, 0.823, 18.864], [6.514, 8.773, 22.75], [6.702, 6.34, 17.411], [5.096, 3.503, 20.993], [3.99, 8.772, 22.556], [4.027, 3.523, 24.512], [9.236, 5.272, 22.557], [2.735, 5.272, 24.142], [4.173, 8.687, 20.36], [2.103, 6.44, 17.519], [6.11, 5.195, 20.345], [2.735, 8.772, 24.14], [9.277, 5.162, 20.471], [9.278, 0.026, 24.504], [9.276, 7.023, 24.515], [7.984, 8.772, 24.138], [5.329, 5.386, 15.376], [10.652, 0.024, 23.037], [6.836, 3.522, 24.563], [3.986, 5.272, 22.555], [7.986, 1.774, 24.134], [4.026, 7.022, 24.51], [5.402, 0.024, 23.039], [6.839, 0.025, 24.563], [1.586, 3.522, 24.569], [4.397, 1.654, 20.325], [7.984, 5.272, 24.14], [5.424, 8.691, 18.763], [5.569, 4.282, 16.997], [1.589, 0.024, 24.563], [1.586, 7.025, 24.573], [6.836, 7.024, 24.566], [6.356, 8.027, 13.82], [7.684, 6.432, 19.859], [10.758, 8.46, 15.48], [5.398, 3.523, 23.038], [9.238, 8.77, 22.555], [4.078, 7.728, 15.137], [2.445, 4.452, 15.666], [1.264, 1.775, 22.75], [5.399, 7.021, 23.039], [8.328, 9.422, 19.588], [7.252, 8.028, 18.532], [10.422, 6.898, 20.838], [1.035, 2.463, 14.245], [8.089, 6.519, 15.184], [10.578, 5.647, 16.269], [10.663, 0.039, 20.894], [8.074, 1.46, 20.318], [10.037, 2.824, 16.439], [0.358, 0.874, 12.448], [1.331, 3.983, 17.987], [4.564, 2.695, 16.384], [6.339, 2.764, 13.26], [7.528, 5.564, 13.004], [0.7, 9.301, 18.552], [5.338, 0.335, 16.904], [2.527, 5.136, 20.261], [9.411, 4.425, 18.486], [8.684, 9.006, 14.38], [3.772, 0.486, 14.88], [5.84, 1.68, 18.92], [4.18, 9.286, 13.083], [5.175, 5.065, 12.678], [3.487, 5.7, 14.086]]}, "run_times": ["melt and quench of 2 cells with the learned potential PET-MAD, 64 runs (164 atoms): 3,180 to 7,196 s each on 4 vCPUs (AMD EPYC).", "r²SCAN relaxation in VASP, 128 runs (164 atoms): 1,221 to 12,076 s each on 16 vCPUs (AMD EPYC, Intel Xeon).", "HSE06 single point in VASP, 4 runs (164 atoms): 1,514 to 2,201 s each on 16 vCPUs (AMD EPYC)."]}